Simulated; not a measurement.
{"formula": "MgZnCo4S8", "space_group": "F-43m", "property": "band gap", "method": {"name": "HSE06, without phonons or spin–orbit coupling, but for the values that name the coupling", "program": "dft", "known_error": "In our tests on eight compounds of Cr, Fe, Co or Ni without moments, HSE06's gap was always wider than the measured one, by 0.5 to 2.3 eV, about as much as it lay above plain r²SCAN's."}, "notes": ["If this gap lies between the filled and the empty d levels of Co, HSE06 may overstate it, since in pyrite it sets such levels over 1 eV farther apart than GW does (Zhang and Jiang, 2021, Front. Chem. 9, 747972)."], "values": {"band_gap_eV": 1.84, "gap_type": "indirect", "valence_top_at": "Γ", "conduction_bottom_at": "X", "least_direct_gap_eV": 2.61, "least_direct_gap_at": "X", "band_gap_with_spin_orbit_eV": 1.81}, "structure": {"cell": {"a": 9.672}, "sites": [["Mg", "4a", 0, 0, 0], ["Zn", "4c", 0.25, 0.25, 0.25], ["Co", "16e", 0.6254, 0.6254, 0.6254], ["S", "16e", 0.3898, 0.3898, 0.3898], ["S", "16e", 0.8576, 0.8576, 0.8576]], "relaxed_in": "r²SCAN", "starting_structure": "a calculated one from the Materials Project"}, "ground_state": {"method": "r²SCAN", "program": "dft", "energy_above_hull_meV_per_atom": 40, "band_gap_eV": 1.08, "magnetic_order": "none"}, "notes_on_the_results": {"notes": ["The gap with spin–orbit coupling is HSE06's, less the 0.03 eV that the coupling takes from the gap in r²SCAN on this structure."]}, "run_times": {"this_property": ["HSE06 single point with band energies (14 atoms, 4×4×4 k-mesh, bands at 3 k-points): 30 s on 16 vCPUs (AMD EPYC).", "r²SCAN+SOC single point with band energies (14 atoms, 4×4×4 k-mesh, with a search for the band edges over many further k-points): 28 s on 16 vCPUs (AMD EPYC).", "Together these used 15 vCPU-minutes.", "Of these, the runs added for a study of the band edges with spin–orbit coupling (methods run: r²SCAN+SOC) used 7.5 vCPU-minutes.", "A calculation may also rest on runs that weren't added for it."]}}